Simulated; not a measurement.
{"formula": "K2LaNpO6", "space_group": "Fm-3m", "property": "orbital make-up of the electronic states", "method": {"name": "r²SCAN, with Löwdin's projections of the states", "program": "our DFT code", "known_error": "In our tests on 61 crystals, our DFT code and VASP agreed within 0.05 eV on a centre and 1 point on a share nine times in ten, but another choice of orbitals often changes a share by 10 to 60% of itself, and typically moves a centre by 0.1 eV, or by 0.3 for an early metal's d and 0.7 for a metal's p."}, "notes": ["Our DFT code projects the states on free atoms' orbitals, made orthogonal by Löwdin's method, and our own script averages over energy, so counts and shares are approximate.", "A shell's centre is the mean energy of the middle 80% of its filled states, over all its element's atoms, and its marks are the means around their 10% and 90% points. Its count includes its share of the bonds, so a formally empty shell has one too.", "What a shell has below the lowest energy that is counted, as in the 2s bands of N, O and F, is left out, so its count can be short.", "Energies are from the valence-band top, and states are counted down to −12 eV, or −17 for K 3p. A shell may have gaps between its marks, so its centre is a mean and needn't be a level. Weight in a distant band can pull a mark far out, and the centre too.", "In reality the 5f states of Np are much changed by spin–orbit coupling and by correlation, which are left out, so their figures are only a rough guide.", "The shares of the highest filled and the lowest empty state are means over any states that are degenerate with them. Those within 0.3 eV can differ, since a flatter band nearby can outweigh that state.", "The rest of the states lies in shells that aren't named, such as most elements' outer s, or in no orbital, as between the atoms. Most metals' empty p shells aren't projected on, so their neighbours' counts and shares take in part of that weight.", "The d shells of La and Np are wide enough to take in part of the neighbours' states, so their weight in the filled states can be too high.", "The f shell of La is empty in the free atom, so its count is mixed in from other states, and its weight in the filled states depends much on the projection.", "The remaining notes are on the crystal's structure and ground state.", "Where empty 5f levels set the gap, that in r²SCAN can be far narrower than a hybrid functional's, and we haven't tested it against measurement.", "With spin–orbit coupling a gap in r²SCAN is usually too narrow, so it needn't be nearer the real one than the gap without."], "values": {"filled_shells": {"K 3p": {"electrons_per_atom": 6.0, "centre_eV": -12.11, "lower_mark_eV": -12.2, "upper_mark_eV": -12.1}, "La 5d": {"electrons_per_atom": 1.1, "centre_eV": -2.28, "lower_mark_eV": -3.5, "upper_mark_eV": -0.6}, "La 4f": {"electrons_per_atom": 0.3, "centre_eV": -1.3, "lower_mark_eV": -2.8, "upper_mark_eV": -0.2}, "Np 6d": {"electrons_per_atom": 1.8, "centre_eV": -2.96, "lower_mark_eV": -3.4, "upper_mark_eV": -2.6}, "Np 5f": {"electrons_per_atom": 3.5, "centre_eV": -1.9, "lower_mark_eV": -2.6, "upper_mark_eV": -0.4}, "O 2p": {"electrons_per_atom": 4.6, "centre_eV": -1.73, "lower_mark_eV": -3.2, "upper_mark_eV": -0.3}}, "shares_within_0.3_eV_of_the_valence_band_top_percent": {"O 2p": 80, "Np 5f": 9, "La 4f": 2, "La 5d": 1, "the rest": 8}, "shares_within_0.3_eV_of_the_conduction_band_bottom_percent": {"Np 5f": 100}, "shares_of_the_highest_filled_state_percent": {"O 2p": 77, "Np 5f": 12, "the rest": 11}, "shares_of_the_lowest_empty_state_percent": {"Np 5f": 100}}, "structure": {"cell": {"a": 8.786}, "sites": [["K", "8c", 0.25, 0.25, 0.25], ["La", "4a", 0, 0, 0], ["Np", "4b", 0.5, 0.5, 0.5], ["O", "24e", 0.2708, 0, 0]], "relaxed_in": "r²SCAN", "starting_structure": "a calculated one from the Alexandria database"}, "ground_state": {"method": "r²SCAN", "program": "our DFT code", "energy_above_hull_meV_per_atom": 26, "magnetic_order": "none"}, "notes_on_the_results": {"notes": ["The highest energy at which K 3p holds most of the states is −12.03 eV, and the next band begins 8.20 eV above that."]}, "run_times": {"this_property": ["Our DFT code, r²SCAN single point with density of states (10 atoms, 5×5×5 k-mesh, 11×11×11 k-mesh for the density of states): 12 s on 16 vCPUs (Intel Xeon)."]}}